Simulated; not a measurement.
{"property": "capture of carriers at a defect's level", "host": "diamond", "formula": "C", "space_group": "Fd-3m", "defect": "S on a site of C next to S on a site of C", "symbol": "S_C–S_C", "level": "(+3/+2)", "series": ["Capture at the levels of S_C–S_C in diamond", "Capture at the (+3/+2) level of S_C in diamond, alone and with a neighbouring defect"], "method": "Every value is calculated by DFT, and not measured, in our plane-wave PAW DFT code. Each is under its method's name: the screened hybrid HSE06; DD-r²SCAN, which is r²SCAN with a share of 1/ε∞ = 0.173 of unscreened exact exchange; the middle-range hybrid HISS; or plain r²SCAN, whose gap is too narrow. The cell has 216 sites, on r²SCAN's lattice, with a shifted 2×2×2 k-mesh and smooth cutoffs centred on 390 eV (HSE06, DD-r²SCAN, HISS and r²SCAN). Each charge's start came from a search of many sites, shapes and spins in r²SCAN and HSE06, on an earlier build. HSE06 relaxed those starts. To find two states that a downhill path joins, one charge's structure is then given the other charge and relaxed. Each method relaxed both states at those spins, and followed each along the line through the minima, with closed shells kept unpolarised. Lower electronic states were searched for at both minima's structures, and not at the other points. The points take a looser SCF tolerance than the default, which moved a test's energy by under 0.2 meV. Where the carrier leaves its orbital on the defect, the difference of the two curves is extended as a straight line. Levels have Kumagai and Oba's correction (Phys. Rev. B 89, 195205), and count from that method's own band edges. Cross-sections follow Alkauskas, Yan and Van de Walle (Phys. Rev. B 90, 075202), on each method's anharmonic curves. All take HSE06's electron–phonon coupling with the bands within 26 meV of the edge, uncorrected for the cell's charge, and a point charge's Sommerfeld factor at HSE06's harmonic mean mass. That analysis is by our own code. There is no spin–orbit coupling, dispersion term, vibrational entropy or narrowing of the gap by vibrations.", "lab_check": {"result": "This kind missed most of the marks that were set before it was compared with measurements. Only its levels passed. The figures are HSE06's, mostly for Si, Ge and GaN, and no gate oxide or silicon nitride was checked.", "levels": "Passed in HSE06 and DD-r²SCAN, and missed in the other two. 55 of 57 were found, and missed by 0.13 eV on average (10% of the gap), and by up to 0.67. DD-r²SCAN's missed by 0.13, HISS's by 0.18 and r²SCAN's by 0.28. Differences within a host missed by 0.14 eV, which is 90% of their mean size, though those over 0.2 eV had the right sign in 93% of pairs. The only three in oxides (Ga₂O₃ and ZnO) were all about 0.4 eV too shallow (34 to 71% of their depth). HSE06's gaps of GaN and AlN are 8% too narrow, and the other hybrids' 5 to 16% too wide. Oxides' gaps may be further off.", "relaxation_energies": "Missed. 20 were too large by 0.17 eV on average (53% of the measured mean), as an offset and not a factor, and the other hybrids' were larger still. In GaN about 0.07 eV of that comes from how the measured ones are defined. Changes within a host were good to 28%, and those over 0.1 eV had the right sign in 96% of pairs. Ten phonon energies were 37% too low, largely as they leave out the ions beyond the cell.", "light": "Missed. All 16 energies were too low, by 0.45 eV on average (17%; DD-r²SCAN's missed by 12% and HISS's by 11%) and by up to 1.3 in ZnO, though changes over 0.2 eV within a host all had the right sign. Ten widths in GaN were within 11% on average, but their order was unreliable.", "cross_sections": "Missed badly. 30 of 44 got a value. The 16 that release under three times their relaxation energy were off by a median factor of 10, and by up to 10⁵. The other 14 were off by a median factor of about 6,000, and by up to 10¹⁰ or more, nearly all too low, as were all 7 at attractive centres.", "barriers": "Missed. The cross-sections' own had a value for only 11, which missed by 0.02 eV on average, or as much as their size. Of the 16 classical barriers on the curves, 8 were under 0.1 eV, and the rest were 0.12 to 2.3 eV. So a high barrier or a small cross-section here doesn't show that the real capture is slow."}, "known_error": "A random sample, of 69 levels of 25 defects, was repeated in HSE06 in a cell about twice as large, at one k-point. In gaps over 2 eV the levels moved by 0.3% of the gap on average, the relaxation energies by 1.5% of their mean and the barriers by 5% of theirs. In narrower gaps those were 1.3%, 7% and 27%, the last mostly in a few cases. Cross-sections typically moved under twofold, but at worst by over 10⁵ (in Ge). By the later, fuller set of those repeats, about one in nine distances between the minima, and one in seven Huang–Rhys factors, moved by 10% or more. Searching 26 crossings in all coordinates changed their barriers by about 20% of their mean, and lowered 5 by over 0.1 eV. In a small cell, VASP's HSE06 repeated 172 sums of the two relaxation energies to 0.3% of their mean in the wider gaps, and to 0.5% in the narrower. In one more it ended in another electronic state, and was 55% higher. A barrier that rests on an extended curve is rough. Searching 61 defects again, with three times the random moves, found a lower state at 7 of their 183 stable charges (4%).", "definitions": "Q is the mass-weighted distance along the straight line from the higher charge's minimum (x = 0) to the lower's (x = 1). A charge's relaxation energy is its energy at the other's structure above its own minimum. Its phonon energy is from the cell's curvature along Q about that minimum, and its Huang–Rhys factor counts the phonons in its relaxation. A barrier on the curves is the least classical energy at which the two states meet, with the carrier at its band's edge. Tunnelling or a crossing off the line can make a real activation energy far lower, and a repulsive centre's field adds to it. Marcus's is (released − λ)²/4λ, for the mean relaxation energy λ, where the two are within twofold. A capture is inverted if it releases more than the final charge's relaxation energy. Light's energies are vertical ones, between the level and that band's edge. They're given where they lie in the gap and both charges keep the carrier on the defect, and don't show that it glows. A width is at half height, for a Gaussian. It takes one vibration along the line for all those in the cell, and so is narrower than they would give wherever soft and stiff ones both take part. A cross-section is for direct capture by many phonons alone, into one final structure, and is the coefficient over √(3kT/m), with the density-of-states mass. It leaves out capture through excited or hydrogen-like states, other vibrations, Auger capture and light, so a real one can be far larger. The carrier is taken to be in its band, though many oxides trap holes by themselves. A host's atom between the sites, with an empty site beside it, has sometimes just swung aside by about 1 Å, with its bonds whole. A small v is a vacancy.", "notes_with_values_in_HSE06_unless_they_name_another_method": ["Some of these results are doubtful; see the notes after them."], "band_gap_eV": {"HSE06": 5.29, "DD-r²SCAN": 5.59, "HISS": 6.02, "r²SCAN": 4.36}, "level_above_valence_band_eV": {"HSE06": 0.19, "DD-r²SCAN": 0.43, "HISS": 0.52, "r²SCAN": -0.16}, "distance_between_the_minima_u½Å": {"HSE06": 1.28, "DD-r²SCAN": 1.2, "HISS": 1.23, "r²SCAN": 1.24}, "longest_move_of_an_atom_Å": {"HSE06": 0.21, "DD-r²SCAN": 0.2, "HISS": 0.2, "r²SCAN": 0.2}, "states": [{"charge": 3, "net_spin_μB": 1, "structure_in_HSE06": "One S lies 0.35 Å from a 4-fold site of C, with 3 C at 1.67 Å and 1 S at 2.09 Å. One S lies on a 4-fold site of C, with 3 C at 1.68 Å and 1 S at 2.09 Å. Those two atoms are 2.09 Å apart.", "relaxation_energy_eV": {"HSE06": 0.39, "DD-r²SCAN": 0.38, "HISS": 0.42, "r²SCAN": 0.34}, "phonon_energy_meV": {"HSE06": 45, "DD-r²SCAN": 48, "HISS": 50, "r²SCAN": 43}, "Huang_Rhys_factor": {"HSE06": 8.6, "DD-r²SCAN": 7.9, "HISS": 8.4, "r²SCAN": 8.0}}, {"charge": 2, "net_spin_μB": 0, "structure_in_HSE06": "One S lies 0.56 Å from a 4-fold site of C, with 3 C at 1.66 Å and 1 S at 2.24 Å. One S lies on a 4-fold site of C, with 3 C at 1.68 Å and 1 S at 2.24 Å. Those two atoms are 2.24 Å apart.", "relaxation_energy_eV": {"HSE06": 0.37, "DD-r²SCAN": 0.36, "HISS": 0.41, "r²SCAN": 0.32}, "phonon_energy_meV": {"HSE06": 44, "DD-r²SCAN": 46, "HISS": 47, "r²SCAN": 42}, "Huang_Rhys_factor": {"HSE06": 8.4, "DD-r²SCAN": 7.9, "HISS": 8.6, "r²SCAN": 7.6}}], "electron_capture": {"reaction": "S_C–S_C(+3) + e⁻ → S_C–S_C(+2)", "centre": "attractive", "energy_released_eV": {"HSE06": 5.1, "DD-r²SCAN": 5.16, "HISS": 5.5, "r²SCAN": 4.51}, "barrier_rests_on_an_extended_curve_in": "HSE06, DD-r²SCAN, HISS and r²SCAN", "barrier_on_the_curves_eV": {"HSE06": "over 2.5", "DD-r²SCAN": "over 2.5", "HISS": "over 2.5", "r²SCAN": "over 2.5"}, "Marcus's_barrier_eV": {"HSE06": "over 2.5", "DD-r²SCAN": "over 2.5", "HISS": "over 2.5", "r²SCAN": "over 2.5"}, "emitted_light_eV": {"HSE06": 4.73, "DD-r²SCAN": 4.79, "HISS": 5.09, "r²SCAN": 4.19}, "its_width_at_0_K_eV": {"HSE06": 0.29, "DD-r²SCAN": 0.3, "HISS": 0.32, "r²SCAN": 0.27}, "absorbed_light_that_frees_the_carrier_eV": {"DD-r²SCAN": 5.53, "HISS": 5.91}, "doubts_on_the_cross_section": "In HSE06 the capture releases over three times its relaxation energy, where one vibration gives far too little, and other routes usually take over. An attractive centre often captures much faster through its hydrogen-like states.", "direct_multiphonon_cross_section_at_300_K_cm²": {"HSE06": "under 1e-24", "DD-r²SCAN": "under 1e-24", "HISS": "under 1e-24", "r²SCAN": "under 1e-24"}, "in_HSE06": {"coupling_eV_per_u½Å": 0.063, "coupling_taken_at": "S_C–S_C(+2)", "Sommerfeld_factor_at_300_K": 52.0}}, "hole_capture": {"reaction": "S_C–S_C(+2) + h⁺ → S_C–S_C(+3)", "centre": "repulsive", "energy_released_eV": {"HSE06": 0.19, "DD-r²SCAN": 0.43, "HISS": 0.52, "r²SCAN": -0.16}, "barrier_on_the_curves_eV": {"HSE06": 0.03, "DD-r²SCAN": 0.0, "HISS": 0.01}, "Marcus's_barrier_eV": {"HSE06": 0.02, "DD-r²SCAN": 0.0, "HISS": 0.01, "r²SCAN": 0.18}, "emitted_light_eV": {"DD-r²SCAN": 0.05, "HISS": 0.1}, "absorbed_light_that_frees_the_carrier_eV": {"HSE06": 0.56, "DD-r²SCAN": 0.79, "HISS": 0.93, "r²SCAN": 0.17}, "doubts_on_the_cross_section": "With the coupling at S_C–S_C(+2) instead, HSE06 gives 5.2e-23 cm². A point charge overstates the repulsion of so heavy or weakly screened a carrier.", "direct_multiphonon_cross_section_at_300_K_cm²": {"HSE06": 2e-24, "DD-r²SCAN": 7.1e-24, "HISS": 6.7e-24, "r²SCAN": "under 1e-24"}, "its_range_among_the_hybrids_in_decades": 0.6, "in_HSE06": {"coupling_eV_per_u½Å": 0.0008, "coupling_taken_at": "S_C–S_C(+3)", "Sommerfeld_factor_at_300_K": 3.5e-06, "coefficient_at_300_K_cm³_per_s": 3e-17, "cross_section_cm²": {"150 K": "under 1e-24", "450 K": 1.2e-23}, "its_activation_energy_near_300_K_eV": 0.13}}, "agreement_between_methods": {"the_level_lies": {"in the gap's lower half": "HSE06, DD-r²SCAN and HISS", "outside the gap": "r²SCAN"}, "the_lower_barrier_on_the_curves_is": {"the hole's": "HSE06, DD-r²SCAN, HISS and r²SCAN"}, "the_electron's_capture_is": {"inverted": "HSE06, DD-r²SCAN, HISS and r²SCAN"}, "the_hole's_capture_is": {"not inverted": "HSE06 and r²SCAN", "inverted": "DD-r²SCAN and HISS"}, "range_of_λ_among_the_hybrids_as_percent_of_its_mean": 11}, "atoms_in_HSE06": {"orbital_that_takes_the_carrier": "By Löwdin's projections at x = 0.5 and one k-point, which can make like atoms differ, it has 46% on S1 (mostly p) and 25% on S2 (mostly p), and 2% on the half of the atoms that is furthest from the defect.", "bonds_and_near_distances_that_change_most_Å_from_+3_to_+2": ["S1–S2 2.087 → 2.236", "C8–S1 2.331 → 2.193", "C9–S1 2.330 → 2.193", "C7–S1 2.330 → 2.193", "C10–C9 1.563 → 1.577", "C7–C10 1.563 → 1.577"], "columns": "atom | place at x = 0, in Å from the defect's middle | move to x = 1, in Å | moments at x = 0 and 1, in μB", "nearest_atoms": ["S1 | 0.60 0.60 0.60 | 0.12 0.12 0.12 | 0.36 0.00", "S2 | -0.60 -0.60 -0.60 | 0.04 0.04 0.04 | 0.23 0.00", "C1 | -0.60 1.42 1.42 | -0.02 0.00 0.00 | 0.02 0.00", "C2 | 1.42 1.42 -0.60 | 0.00 0.00 -0.02 | 0.02 0.00", "C3 | 1.42 -0.60 1.42 | 0.00 -0.02 0.00 | 0.02 0.00", "C4 | -1.50 -1.50 0.50 | 0.00 0.00 -0.02 | 0.01 0.00", "C5 | -1.50 0.50 -1.50 | 0.00 -0.02 0.00 | 0.01 0.00", "C6 | 0.50 -1.50 -1.50 | -0.02 0.00 0.00 | 0.01 0.00", "C7 | 2.24 2.24 0.39 | 0.01 0.01 -0.02 | 0.02 0.00", "C8 | 0.39 2.24 2.24 | -0.02 0.01 0.01 | 0.02 0.00", "C9 | 2.24 0.39 2.24 | 0.01 -0.02 0.01 | 0.02 0.00", "C10 | 3.10 1.30 1.30 | 0.01 0.00 0.00 | 0.01 0.00"]}, "curves_in_HSE06": {"columns": "x | Q in u½Å | the cell's energy in eV above its own minimum, of S_C–S_C(+3) | of S_C–S_C(+2). Brackets mark a point that the curve leaves out, as one charge's electrons are changing their state there or before it, and a dash one that wasn't obtained.", "points": ["-2.38 | -3.05 | 2.662 | –", "-1.88 | -2.40 | 1.485 | (2.810)", "-1.25 | -1.60 | 0.603 | 1.876", "-0.59 | -0.76 | 0.137 | 0.944", "0.00 | 0.00 | 0.000 | 0.373", "0.25 | 0.32 | 0.025 | 0.210", "0.50 | 0.64 | 0.099 | 0.094", "0.75 | 0.96 | 0.221 | 0.024", "1.00 | 1.28 | 0.387 | 0.000", "1.61 | 2.06 | 0.961 | 0.151", "2.20 | 2.81 | 1.741 | 0.629", "2.74 | 3.51 | 2.679 | 1.429", "3.28 | 4.20 | (3.867) | 2.619"]}, "host_crystal": {"primitive_cell_Å": ["0.0000 1.7799 -1.7799", "-1.7799 -1.7799 0.0000", "0.0000 1.7799 1.7799"], "supercell_matrix": [[-3, 0, 3], [-3, 0, -3], [-3, -6, -3]], "nearest_image_Å": 10.7, "means_over_directions_in_r²SCAN": {"optical_permittivity": 5.78, "static_permittivity": 5.78}, "masses_of_one_band_and_valley_in_HSE06": {"electron": {"density_of_states": 0.48, "harmonic_mean": 0.37}, "hole": {"density_of_states": 0.61, "harmonic_mean": 0.33}}}, "notes_on_the_results": {"notes_with_values_in_HSE06_unless_they_name_another_method": ["In the search for starts this pair at +3 lay above its separated parts at every Fermi level, so there it isn't bound, and would last only while they can't move.", "In HSE06, DD-r²SCAN, HISS and r²SCAN the charge correction of S_C–S_C(+3) is large or fits poorly, so the level is less sure.", "In r²SCAN the level lies outside the gap, so one of the two charges would give up its carrier to a band."]}, "run_times": ["HSE06 relaxation and search for lower electronic states in our DFT code, 3 runs (216 atoms): 27 to 32 s each on one H100.", "HSE06 in our DFT code: both charges' relaxations, the points of both curves, and the searches for lower electronic states (216 atoms): 171 s on one H100.", "HSE06 relaxation of the perfect supercell, and band edges in the primitive cell, in our DFT code (216 atoms): 9 s on one H200.", "HSE06 electron–phonon couplings with the band edges in our DFT code (216 atoms): 131 s on one H100.", "DD-r²SCAN in our DFT code: both charges' relaxations, the points of both curves, and the searches for lower electronic states (216 atoms): 307 s on one H100.", "DD-r²SCAN relaxation of the perfect supercell, and band edges in the primitive cell, in our DFT code (216 atoms): 15 s on one H200.", "HISS in our DFT code: both charges' relaxations, the points of both curves, and the searches for lower electronic states (216 atoms): 241 s on one H100.", "HISS relaxation of the perfect supercell, and band edges in the primitive cell, in our DFT code (216 atoms): 27 s on one H200.", "r²SCAN in our DFT code: both charges' relaxations, the points of both curves, and the searches for lower electronic states (216 atoms): 1,074 s on 32 vCPUs (AMD EPYC 9755).", "r²SCAN relaxation of the perfect supercell, and band edges in the primitive cell, in our DFT code (216 atoms): 27 s on 32 vCPUs (Intel Xeon)."]}